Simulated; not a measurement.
{"formula": "Be3(AsO4)2", "space_group": "C2/c", "property": "electric field gradients and quadrupole couplings", "method": {"name": "r²SCAN", "program": "dft", "known_error": "In our tests on 74 crystals, 83 quadrupole couplings of various elements lay typically 10% from the measured ones, and within 25% four times in five, though small ones can be far off."}, "notes": ["The gradients are for atoms at rest. Vzz is the tensor's principal value of largest size. A coupling is the size of eQVzz/h, for the isotope's tabulated quadrupole moment Q (Stone, IAEA, INDC(NDS)-0833, 2021). A site's number counts its element's sites in the structure's order.", "The remaining notes are on the crystal's structure and ground state.", "The gap in r²SCAN is typically 20 to 30% too narrow, by our tests."], "structure": {"cell": {"a": 7.878, "b": 5.254, "c": 13.744, "beta": 104.48}, "sites": [["Be", "4e", 0, 0.071, 0.25], ["Be", "8f", 0.0367, 0.3305, 0.0614], ["As", "8f", 0.2122, 0.1387, 0.63], ["O", "8f", 0.0728, 0.2652, 0.3509], ["O", "8f", 0.0942, 0.3696, 0.5553], ["O", "8f", 0.1599, 0.1055, 0.7392], ["O", "8f", 0.1806, 0.1253, 0.0629]], "relaxed_in": "r²SCAN", "starting_structure": "a guess, made by putting other elements into another crystal's structure, and relaxing or resizing it with learned potentials"}, "values": {"sites": {"Be1": {"Vzz_1e21_V_per_m2": 0.25, "asymmetry": 0.67, "isotope": "9Be", "quadrupole_coupling_size_MHz": 0.321, "highest_NQR_line_MHz": 0.172}, "Be2": {"Vzz_1e21_V_per_m2": -0.32, "asymmetry": 0.38, "isotope": "9Be", "quadrupole_coupling_size_MHz": 0.406, "highest_NQR_line_MHz": 0.208}, "As": {"Vzz_1e21_V_per_m2": 6.51, "asymmetry": 0.4, "Vzz_axis": "at 88° to its shortest bond (to O)", "isotope": "75As", "quadrupole_coupling_size_MHz": 48.9, "highest_NQR_line_MHz": 25.1}, "O1": {"Vzz_1e21_V_per_m2": 12.4, "asymmetry": 0.7, "isotope": "17O", "quadrupole_coupling_size_MHz": 7.66, "highest_NQR_line_MHz": 2.13}, "O2": {"Vzz_1e21_V_per_m2": 12.5, "asymmetry": 0.51, "isotope": "17O", "quadrupole_coupling_size_MHz": 7.73, "highest_NQR_line_MHz": 2.22}, "O3": {"Vzz_1e21_V_per_m2": 13.8, "asymmetry": 0.27, "isotope": "17O", "quadrupole_coupling_size_MHz": 8.52, "highest_NQR_line_MHz": 2.52}, "O4": {"Vzz_1e21_V_per_m2": 13.5, "asymmetry": 0.21, "isotope": "17O", "quadrupole_coupling_size_MHz": 8.33, "highest_NQR_line_MHz": 2.48}}}, "ground_state": {"method": "r²SCAN", "program": "dft", "energy_above_hull_meV_per_atom": 0, "magnetic_order": "none"}, "notes_on_the_results": {"notes": ["By Löwdin's projections, As's p orbital along the axis of Vzz holds 0.65 electrons, and the two across it 0.64 each on average. These counts move charge from anions to cations, so they compare only between sites with like neighbours, and to about 0.03 electron. In our tests an imbalance of under 0.2 electron followed the gradient poorly."]}, "run_times": {"this_property": ["r²SCAN single point with electric field gradients (26 atoms, 144 k-points): 11 s on 16 vCPUs (Intel Xeon).", "r²SCAN single point (26 atoms, 144 k-points): 17 s on 16 vCPUs (Intel Xeon).", "Together these used 7.5 vCPU-minutes."]}}